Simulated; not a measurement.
{"formula": "NiFe3Sb2(PO4)6", "space_group": "R3", "property": "magnetic ground state among collinear orders", "method": {"name": "r²SCAN+U (U = 2.4 eV on Ni and 2.5 eV on Fe)", "program": "dft", "known_error": "On oxides and halides with a U in our tests, it told rightly whether a magnet has a net moment or is an antiferromagnet in 158 of 184, missed measured ordered moments by 0.3 μB on average, and gave an order to 10 of 11 that really have none. Its competing phases and elements may have used any of our builds. Put on one zero, their energies agreed within 0.13 meV per atom in nine of ten, but about one magnetic run in fifty ended in another state."}, "notes": ["The moments are spins alone, and a site's is that within a sphere whose radius is about 0.4 of its atom's shortest bond.", "A label such as Fe1 counts that element's sites, in the structure's order.", "The values with spin–orbit coupling rest on a further run, with no atom moved and the spins started along c. All the others leave it out.", "In our tests on oxides, the gap in r²SCAN with a U missed measured ones by 0.5 eV on average, and was about as often too wide as too narrow."], "caution": "Some of these results are doubtful; see the notes after them.", "values": {"magnetic_order": "antiferromagnetic", "kind_of_order_is_decided_in_this_method": true, "net_moment_μB_per_formula_unit": 0.0, "site_moments_μB": {"Ni": [1.72, -1.72], "Fe1": [4.02, -4.02], "Fe2": [3.96, -3.96], "Fe3": [4.01, -4.01], "Sb2": [0.13, -0.13], "O1": [0.09, -0.09], "O2": [0.08, -0.08], "O4": [0.13, -0.13], "O5": [0.05, -0.05], "O6": [0.08, -0.08], "O7": [0.04, -0.04], "O8": [0.1, -0.1]}, "with_spin_orbit": {"sizes_of_spin_moments_μB": {"Ni": 1.72, "Fe": 3.99}}, "without_it_on_the_same_k_points": {"sizes_of_spin_moments_μB": {"Ni": 1.72, "Fe": 4.0}}, "list_of_orders": [{"order": "the ground state's order (spins opposed in all of the Fe2–Fe3 pairs at 4.26 Å, none of the Fe1–Ni pairs at 4.36 Å, all of the Fe1–Fe2 pairs at 5.03 Å and all of the Fe3–Ni pairs at 5.04 Å)", "energy_meV_per_magnetic_atom": -17.3}, {"order": "spins opposed in none of the Fe2–Fe3 pairs at 4.26 Å, none of the Fe1–Ni pairs at 4.36 Å, none of the Fe1–Fe2 pairs at 5.03 Å and all of the Fe3–Ni pairs at 5.04 Å", "energy_meV_per_magnetic_atom": -15.5}, {"order": "spins opposed in none of the Fe2–Fe3 pairs at 4.26 Å, all of the Fe1–Ni pairs at 4.36 Å, all of the Fe1–Fe2 pairs at 5.03 Å and all of the Fe3–Ni pairs at 5.04 Å", "energy_meV_per_magnetic_atom": -15.0}, {"order": "Fe opposed to Ni (spins opposed in none of the Fe2–Fe3 pairs at 4.26 Å, all of the Fe1–Ni pairs at 4.36 Å, none of the Fe1–Fe2 pairs at 5.03 Å and all of the Fe3–Ni pairs at 5.04 Å)", "energy_meV_per_magnetic_atom": -4.0}, {"order": "parallel spins", "energy_meV_per_magnetic_atom": 0}]}, "structure": {"cell": {"a": 8.621, "c": 21.364}, "sites": [["Ni", "3a", 0, 0, -0.0001], ["Fe", "3a", 0, 0, 0.2042], ["Fe", "3a", 0, 0, 0.5027], ["Fe", "3a", 0, 0, 0.7023], ["Sb", "3a", 0, 0, 0.3588], ["Sb", "3a", 0, 0, 0.8552], ["P", "9b", -0.0005, 0.2917, 0.1019], ["P", "9b", 0.0394, 0.666, 0.2664], ["O", "9b", -0.0019, 0.8019, 0.5408], ["O", "9b", 0.0039, 0.8042, 0.6595], ["O", "9b", 0.0051, 0.207, 0.0416], ["O", "9b", 0.0227, 0.1829, 0.7737], ["O", "9b", 0.0082, 0.8262, 0.2701], ["O", "9b", 0.1351, 0.4705, 0.828], ["O", "9b", 0.1617, 0.4898, 0.1003], ["O", "9b", 0.1758, 0.6931, 0.5941]], "relaxed_in": "r²SCAN+U (U = 2.4 eV on Ni and 2.5 eV on Fe)", "starting_structure": "a calculated one from the Materials Project"}, "ground_state": {"method": "r²SCAN+U", "program": "dft", "energy_above_hull_meV_per_atom": 87}, "notes_on_the_results": {"notes": ["By their coarse meshes of k-points, the list's energies can be several meV off.", "Spins are opposed in all of the Fe2–Fe3 pairs at 4.26 Å and in none of the Fe1–Ni pairs at 4.36 Å.", "This is the lowest state found from 33 collinear starts. The list's distances and energies, per Ni or Fe atom, are from rougher runs with fewer k-points, on the structure relaxed from parallel spins. With the full k-points, and relaxed only where that promised a gain, this state lies 17.4 meV per Ni or Fe atom below parallel spins. Relaxing this order promised next to no gain, so its structure is the one to which the parallel start relaxed. The list leaves out further states, from −12.9 up."]}}